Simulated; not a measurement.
{"formula": "Cs3In5Ga4", "space_group": "I-4m2", "property": "refractive index and optical absorption", "method": {"name": "r²SCAN by independent particles, moved to HSE06's gap, without excitons, local fields, phonons or spin–orbit coupling", "program": "dft", "known_error": "In our tests on 54 crystals with direct gaps over 1.2 eV, it missed the refractive index measured below the gap by 3% on average, while Abbe numbers were about a quarter too high, and absorption near the edge was often only half the measured."}, "notes": ["Coordinates of k are in the reciprocal axes of the conventional cell."], "caution": "The crystal's structure or ground state is in some doubt; see the notes after the results.", "values": {"refractive_index_at_long_wavelengths": 4.91, "electronic_permittivity": 24.1, "refractive_index_at_589_nm": 4.43, "refractive_index_at_589_nm_by_polarisation": {"across c": 4.04, "along c": 5.13}, "birefringence_at_long_wavelengths": 0.409, "birefringence_at_589_nm": 1.084, "abbe_number": null, "onset_of_direct_absorption_at_1_per_μm_eV": 0.67, "onset_above_band_gap_eV": 0.2, "onset_of_direct_absorption_at_10_per_μm_eV": 0.95, "direct_absorption_at_589_nm_per_μm": 70, "efficiency_of_an_ideal_solar_cell_0.5_μm_thick_by_direct_absorption_percent": 12.0}, "structure": {"cell": {"a": 6.844, "c": 16.014}, "sites": [["Cs", "2a", 0, 0, 0], ["Cs", "4f", 0, 0.5, 0.1256], ["In", "2b", 0, 0, 0.5], ["In", "8i", 0.209, 0, 0.223], ["Ga", "8i", 0.3198, 0, 0.3946]], "relaxed_in": "r²SCAN", "starting_structure": "a calculated one from the Open Quantum Materials Database"}, "ground_state": {"method": "r²SCAN", "program": "dft", "energy_above_hull_meV_per_atom": 0, "magnetic_order": "none"}, "notes_on_the_results": {"notes": ["Every transition is moved up by 0.17 eV, which makes the least direct gap 0.66 eV, as in HSE06. The band gap in HSE06 is 0.47 eV, and without phonons nothing is absorbed between the two.", "The transition across r²SCAN's least direct gap, at a point near k = (0.4, 0.4, 1), is allowed: its Kane energy 2|p|²/m is 1.90 eV, as a mean over polarisations (2.8 across c and 0.00 along c). Another strong transition lies only 0.09 eV higher, and isn't counted.", "Some polarisation reaches 1 per μm at 0.66 eV, and at 0.87 eV all of them do, a spread of 0.20 eV. By axis, it is first reached at 0.66 eV across c and 0.87 eV along c.", "Up to 8 eV, the mean ε₂, smoothed by 0.1 eV, has a peak of 31 at 2.2 eV.", "Light of 589 nm lies above the direct gap, so the index there is the real part of a complex one, which we haven't tested and which can change fast with the wavelength. The mean index doesn't rise from 656 nm to 486, where it is 4.62 and 2.90, so it has no Abbe number.", "Sunlight (AM1.5G) offers 66.8 mA/cm² above the band gap of 0.47 eV, of which a film 500 nm thick on a mirror, with no reflection at its front, absorbs 60.9 by direct transitions. With only the radiative loss of a perfect absorber with that gap, a film's efficiency would be 12.0%.", "The onsets share the error of HSE06's gap. In our tests on 27 semiconductors to which it gave under 1 eV, HSE06 missed the measured gap by 0.2 eV on average.", "The remaining notes are on the crystal's structure and ground state.", "In r²SCAN, a gap as narrow as this crystal's is often half the real one, or less."]}, "run_times": {"this_property": ["HSE06 single point with band energies (12 atoms, 75 k-points, bands at 9 k-points): 40 s on 16 vCPUs (AMD EPYC).", "r²SCAN single point with independent-particle optics (12 atoms, 75 k-points, 138 bands, k·p interpolation between the k-points): 67 s on 4 vCPUs (Intel Xeon).", "r²SCAN single point with independent-particle optics (12 atoms, 75 k-points, 1 k-point for the optics, 17 empty bands): 33 s on 4 vCPUs (Intel Xeon).", "Together these used 17 vCPU-minutes."]}}